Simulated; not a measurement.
{"formula": "Hf2TiNi3PdAs4", "space_group": "Pm", "property": "band gap", "method": {"name": "HSE06, without phonons or spin–orbit coupling, but for the values that name the coupling", "program": "dft", "known_error": "In our tests HSE06 closed several narrow gaps, of up to 0.3 eV, and an optical one of 0.75 eV. A zero can also be false where the real crystal has a lower symmetry."}, "values": {"band_gap_eV": 0.0, "band_gap_with_spin_orbit_eV": 0.0}, "structure": {"cell": {"a": 6.348, "b": 3.786, "c": 7.234, "beta": 90.7}, "sites": [["Hf", "1a", 0, 0, 0], ["Hf", "1b", 0.0702, 0.5, 0.6185], ["Ti", "1a", 0.5072, 0, 0.1349], ["Ni", "1a", 0.3862, 0, 0.7504], ["Ni", "1a", 0.9173, 0, 0.3655], ["Ni", "1b", 0.1642, 0.5, 0.252], ["Pd", "1b", 0.6832, 0.5, 0.8716], ["As", "1a", 0.3049, 0, 0.4287], ["As", "1a", 0.7674, 0, 0.6622], ["As", "1b", 0.2951, 0.5, 0.9432], ["As", "1b", 0.7762, 0.5, 0.2188]], "relaxed_in": "r²SCAN", "starting_structure": "a calculated one from the Open Quantum Materials Database"}, "ground_state": {"method": "r²SCAN", "program": "dft", "energy_above_hull_meV_per_atom": 16, "band_gap_eV": 0.0, "band_gap_with_spin_orbit_eV": 0.0, "magnetic_order": "none"}, "notes_on_the_results": {"notes": ["The valence and conduction bands overlap, by at least 0.37 eV.", "When HSE06 is made self-consistent with spin–orbit coupling, any gap is still under 0.05 eV."]}, "run_times": {"this_property": ["HSE06 single point with band energies (11 atoms, 105 k-points, bands at 15 k-points): 50 s on 16 vCPUs (AMD EPYC).", "HSE06+SOC single point with band energies (11 atoms, 105 k-points, bands at 4 k-points): 4.3 min on 32 vCPUs (AMD EPYC).", "Together these used 2.5 vCPU-hours."]}}